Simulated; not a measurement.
{"formula": "Sc2S3", "space_group": "Fddd", "property": "point defect", "of": {"defect": "interstitial Li"}, "method": {"name": "HSE06 supercell at one k-point, with the atoms held where r²SCAN left them after a search in PBEsol, and corrected for its size", "program": "VASP 6.6.1, with our DFT code for the band gap and the permittivities, and pydefect 0.10.1 for the correction", "known_error": "This sort of defect wasn't checked systematically, but donors' levels deeper than 0.1 eV were 0.3 eV from measured ones on average, and anion vacancies' 0.5 eV."}, "notes": ["Charges from +1 to −1 were calculated, in a supercell of 60 atoms whose images lie 10.4 Å apart. There, at one mean-value k-point, away from Γ, VASP relaxed eight defect structures with PBEsol, and then, with r²SCAN, the best at each charge that the defect held. A relaxation stops, often at its first step in the second functional, once it is predicted to gain under 4 meV more in the first or 8 meV in the second, and that gain is counted. One that runs out of steps may have up to 50 meV left. The size correction (after Kumagai and Oba) uses a static permittivity of 19 to 20 by axis.", "Only its likeliest places were calculated, so a lower one may have been missed. Only the nearest neighbours are listed, so longer bonds may be left out.", "A shallow level's depth isn't the hybrid's own, since the model takes its mass and permittivity from the study in r²SCAN.", "The remaining notes are on the crystal's structure and ground state.", "The gap in r²SCAN is typically 20 to 30% too narrow, by our tests."], "caution": "Some of these results are doubtful; see the notes after them.", "structure": {"origin_choice": 2, "cell": {"a": 7.414, "b": 10.418, "c": 22.121}, "sites": [["Sc", "16g", 0.125, 0.125, 0.0414], ["Sc", "16g", 0.125, 0.125, 0.3775], ["S", "16e", 0.3654, 0.125, 0.125], ["S", "32h", 0.1166, 0.3702, 0.2056]], "relaxed_in": "r²SCAN", "starting_structure": "a calculated one from the Materials Project"}, "values": {"host_band_gap_eV": 1.99, "stable_charges": [1, 0], "transition_levels": [{"charges": "+1/0", "above_valence_band_eV": 1.97, "below_conduction_band_eV": 0.02, "kind": "shallow donor"}]}, "ground_state": {"method": "r²SCAN", "program": "our DFT code", "energy_above_hull_meV_per_atom": 0, "magnetic_order": "none"}, "notes_on_the_results": {"notes": ["VASP then ran HSE06 on two of the defect's structures and on the perfect cell, with the atoms held. Those are the states that were stable in r²SCAN or might become so, and the hybrid hasn't tested any other charge. The valence-band top is the perfect cell's highest level, moved by r²SCAN's step from its k-point to the true top, and the gap of 2.0 eV is HSE06's by our DFT code.", "As the Fermi level rises through the gap, the defect's charge goes from +1 to 0. (+1/0) is shallow: no deeper state of its electron was found, and a hydrogen-like model with a calculated band mass of 0.57 free-electron masses binds it by roughly 0.02 eV. No negative state was found to be stable in the gap.", "Counting from the valence-band top, the study from r²SCAN's energies, in the same gap, has (+1/0) shallow, about 0.02 eV from the conduction-band bottom by a hydrogen-like model.", "At a charge of +1, it has 6 S at 2.61 to 2.68 Å.", "In HSE06 some of the charge is in a band at a charge of 0, so that state is left out.", "These further numbers aren't settled. A state at a charge of 0 isn't counted, since some of the charge is in a band. If it is counted, then by HSE06's own states, at +1 and 0, (+1/0) lies 0.15 eV inside the conduction band. The energy of so spread an electron depends on the cell. At its one k-point, the perfect crystal's lowest empty level lies 0.34 eV above the conduction-band bottom, and the electron gains up to 0.10 eV by exchange with itself."]}, "run_times": {"this_property": ["Our DFT code, r²SCAN single point (20 atoms, 24 k-points): 10 s on 4 vCPUs (AMD EPYC).", "Our DFT code, HSE06 single point (20 atoms, 48 k-points): 1.7 min on 32 vCPUs (AMD EPYC).", "Our DFT code, r²SCAN single point with band energies (20 atoms, 63 k-points, bands at 4 k-points): 13 s on 4 vCPUs (AMD EPYC).", "Our DFT code, r²SCAN DFPT Γ-point phonons, permittivity and Born charges with their ground state (20 atoms, 48 k-points, further k-points of its own for the field's response): 70 s on 16 vCPUs (AMD EPYC).", "pydefect, finite-size charge corrections, 9 runs: 2 to 3 s each on 4 vCPUs (AMD EPYC), summing to 19 s.", "Its runs, timed or not, include those on the perfect crystal, and the semilocal search for the defect's structures."]}}